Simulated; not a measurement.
{"step": "Ta(CH3)3Cl* + AlH3Cl* → TaH(CH3)3Cl* + AlH2Cl*", "face": "Al₃Ta(110)", "about": "Part of a network of reactions for the thermal atomic layer deposition of Al3Ta on itself. The slab was cut from the crystal at rev-vdW-DF2's lattice (a = 3.846, c = 8.550 Å), and is 8.1 Å thick, with its lowest 57% of atoms held and Al outermost. In rev-vdW-DF2 it had the lowest surface energy of 23 endings of 9 low-index faces that aren't polar, each in its smallest cell, at chemical potentials midway between those of the film's equilibria with its two neighbouring solids. In rev-vdW-DF2's tests of this slab with Cl, CO and an adatom, a finer k-mesh than the energies' moved an energy of adsorption by up to 0.01 eV (0.7%), a wider cell (where the site was the same) by 0.01 eV (0.6%), and more held layers by 0.04 eV (2.3%), where the percentages are of those energies' mean size.", "method": "Plane-wave PAW DFT in our DFT code. rev-vdW-DF2 made the structures and vibrations, from starts that learned potentials proposed, and r²SCAN+rVV10, optB88-vdW and RPBE are single points on those structures. optB88-vdW is close kin to rev-vdW-DF2, so their agreement shows little, and RPBE has no dispersion, so it binds large fragments too weakly. A star marks what is adsorbed. Each fragment is alone in its cell on a clean face, where a film that grows is crowded and rough. Energies are electronic, with no zero-point energy unless they say so. The slab is Al66Ta18, with its lowest 48 atoms held, in a cell of 1.40 nm² by 25 Å, with a dipole correction. Its k-mesh is 2×2 shifted for structures and 3×3 for energies, which are extrapolated from a Gaussian smearing of 0.2 eV. Each energy had a search for lower electronic states. rev-vdW-DF2's also tested for a magnet, and the other methods have spin only where it found one. Wavenumbers are with the slab held still, so by the reduced mass the stretch of a bond to one of its atoms is too low, by up to about half where that atom is much the lighter. Reactants and products are each at their lowest found, and apart, from runs that aren't among those timed here. Atoms count as bonded within 1.22 times the sum of their covalent radii plus 0.1 Å, and hollows of different stacking aren't told apart.", "search": "The learned potential PET-MAD began 18 scans and 40 guesses with the bonds half made, and refined the lowest, which it also tried at 24 other places. Another learned potential climbed from 32 copies of the lowest tops. DFT tried 2 of the lowest paths, and a lower one may exist. Moves between sites and conformers are taken to be faster than the step. One calculator jumped between all these structures, which is the likely cause of any warning on its trajectory's energy.", "known_errors": ["Against 15 barriers of small molecules on Ru, Rh, Ir and NiAl, derived from measurements (three are those of functionals that match molecular beams, one of them RPBE), the mean absolute error was 0.41 eV (46% of the mean size) in rev-vdW-DF2, 0.50 (55%) in r²SCAN+rVV10, 0.35 (39%) in optB88-vdW and 0.16 (18%) in RPBE. On average rev-vdW-DF2 put the 7 from the gas 0.56 eV (77%) too low, the 5 splittings on the surface 0.29 eV (31%) too low and the 3 recombinations 0.28 eV (22%) too high. In rev-vdW-DF2, 29 differences between them of over 0.2 eV (0.87 on average) were 58% off, and 86% had the right sign. So rev-vdW-DF2 missed our pass mark (0.2 eV and 25%, with differences under 50% off and 85% right in sign). RPBE met it. Trends between faces are barely tested. No measured case had a halogen, a precursor or a large ligand, or was on Mo or a silicide.", "In all 26 whole reactions that were checked against tabulated enthalpies (of metal halides, carbonyls and RuO₄), all four methods put the way from the gaseous precursor to the film too far uphill, by a mean 1.6 to 1.9 eV a molecule (47% to 57% of the mean size). Their spread doesn't show this error, and how it's shared among the steps is unknown.", "A random 162 steps were searched again on PET-MAD alone, about three times as hard and from another seed. In rev-vdW-DF2 its top was over 0.1 eV lower (about 14% of a typical barrier) in 24, and that much higher in 11. Only 10 of the lower ones were converged saddles that lead to the products, and those were at most 0.5 eV lower.", "As a test of the program alone, VASP made r²SCAN+rVV10 single points on the same structures for 1099 steps of smaller fragments without spin. Its barriers differed from our DFT code's by a mean 0.004 eV (0.6% of their mean size), and by at most 0.03."], "outcome": "The top is a saddle that was converged on DFT's forces, with a negative curvature along its mode. DFT relaxations from its two sides gave the structures before and after it. Those could stop at 0.05 eV/Å, so either may be a shelf and no true minimum.", "top_above_the_reactants_eV": {"rev-vdW-DF2": 0.6, "r²SCAN+rVV10": 0.59, "optB88-vdW": 0.54, "RPBE": 0.68, "range": "0.14 eV, 23% of their mean size (0.06 eV without RPBE)"}, "reaction_energy_eV": {"rev-vdW-DF2": -0.08, "r²SCAN+rVV10": -0.17, "optB88-vdW": -0.12, "RPBE": -0.12, "range": "0.09 eV, 73% of their mean size (0.09 eV without RPBE)", "signs": "agree"}, "rates": {"about": "By transition-state theory, at kT/h over the highest in free energy of the top and the two sides, with no tunnelling, diffusion or count of equivalent paths. Where two fragments meet, a constant is per site, and is to be multiplied by both coverages. The adsorbate's atoms vibrate harmonically on a rigid slab, with imaginary modes and those under 50 cm⁻¹ raised to that, which understates the entropy of what is loosely bound.", "°C": [200, 300, 400], "forward": {"rev-vdW-DF2_zero_point_change_to_the_top_eV": 0.0, "rev-vdW-DF2_prefactor_over_the_top_at_300_°C_per_s": "1.5e+13", "log10_rate_constant_per_s": {"rev-vdW-DF2": [6.7, 7.9, 8.7], "r²SCAN+rVV10": [6.7, 7.9, 8.8], "optB88-vdW": [7.3, 8.4, 9.2], "RPBE": [5.8, 7.1, 8.1], "range": [1.5, 1.3, 1.1], "range_without_RPBE": [0.6, 0.5, 0.5]}}, "backward": {"rev-vdW-DF2_zero_point_change_to_the_top_eV": -0.1, "rev-vdW-DF2_prefactor_over_the_top_at_300_°C_per_s": "7.9e+12", "log10_rate_constant_per_s": {"rev-vdW-DF2": [6.6, 7.8, 8.6], "r²SCAN+rVV10": [5.8, 7.1, 8.1], "optB88-vdW": [6.9, 8.0, 8.8], "RPBE": [5.4, 6.8, 7.8], "range": [1.5, 1.2, 1.0], "range_without_RPBE": [1.1, 0.9, 0.7]}}}, "in_rev-vdW-DF2": {"apart": {"Ta(CH3)3Cl*": "Ta to 4 Al and 1 Ta; C to 1 Al (×3); Cl to 1 Al", "AlH3Cl*": "Al to 4 Al and 1 Ta; Cl to 1 Al; H to 1 Al (×3)", "AlH2Cl*": "Al to 2 Al and 1 Ta; H to 1 Al (×2)", "TaH(CH3)3Cl*": "Ta to 4 Al and 1 Ta; C to 1 Al (×2); Cl to 1 Al; H to 1 Al"}, "along_the_path": {"before": {"eV_against_the_top_on_the_structures_mesh": -0.2, "parting_Al15–H19_Å": 1.8, "forming_Ta1–H19_Å": 3.72, "bonded": "Ta to 4 Al and 1 Ta; C to 1 Al (×2); Cl to 1 Al (×2); Al to 4 Al and 1 Ta; H to 1 Al (×3)"}, "top": {"eV_against_the_top_on_the_structures_mesh": 0.0, "parting_Al15–H19_Å": 2.46, "forming_Ta1–H19_Å": 3.04, "bonded": "Ta to 4 Al and 1 Ta; C to 1 Al (×2); Cl to 1 Al (×2); Al to 4 Al and 1 Ta; H to 1 Al (×2)"}, "after": {"eV_against_the_top_on_the_structures_mesh": -0.45, "parting_Al15–H19_Å": 3.44, "forming_Ta1–H19_Å": 1.92, "bonded": "Ta to 4 Al and 1 Ta; C to 1 Al (×2); Cl to 1 Al (×2); Al to 3 Al and 1 Ta; H to 1 Al (×2)"}}, "at_the_top": {"bonds_to_the_slab_Å": {"Ta1–Ta(s)": [2.76], "Ta1–Al(s)": [2.8, 2.87, 3.19, 3.2], "C2–Al(s)": [2.14], "C6–Al(s)": [2.37], "Cl14–Al(s)": [2.45], "Al15–Al(s)": [2.73, 2.88, 2.98, 2.99], "Al15–Ta(s)": [2.77], "Cl16–Al(s)": [2.44], "H17–Al(s)": [1.72], "H19–Al(s)": [1.62]}, "own_bonds_Å": {"Ta1–C2": 2.45, "Ta1–C6": 2.29, "Ta1–C10": 2.2, "Ta1–Cl14": 2.46, "Al15–Cl16": 2.32, "Al15–H17": 1.87, "Al15–H18": 1.6}, "bader_charge_e": -2.6, "bader_charges_e": {"Ta1": 1.26, "C2": -0.7, "C6": -0.62, "C10": -0.44, "Cl14": -0.72, "Al15": 1.62, "Cl16": -0.86}, "work_function_eV": {"clean": 4.01, "with_it": 4.19}, "d_band_centre_of_the_bonded_atoms_when_clean_eV": 0.47, "largest_move_of_a_slab_atom_Å": 0.15, "wavenumbers_cm-1": "131i 62 76 80 89 94 109 127 142 155 164 171 195 214 224 245 267 294 328 335 367 376 383 416 459 472 475 519 548 561 563 610 661 685 721 986 1166 1185 1212 1348 1367 1373 1379 1381 1385 1405 1713 1795 2819 2897 2905 2928 2969 2980 2992 2999 3003", "structure_Å": "Ta1 0.00 0.00 1.60; C2 0.97 2.17 2.20; H3 0.54 3.17 2.03; H4 0.47 1.82 3.12; H5 2.02 2.28 2.48; C6 -1.77 1.26 2.32; H7 -1.88 2.35 2.40; H8 -1.43 0.96 3.34; H9 -2.77 0.80 2.21; C10 1.81 -0.42 2.78; H11 1.71 -1.43 3.19; H12 1.93 0.28 3.62; H13 2.76 -0.40 2.21; Cl14 -1.40 -1.83 2.47; Al15 2.71 -4.72 1.47; Cl16 4.15 -3.15 2.41; H17 3.87 -6.15 1.76; H18 1.64 -5.23 2.55; H19 1.18 -2.80 1.66; Ta(s) -0.06 -0.24 -1.15; Al(s) -1.52 1.89 0.05; Al(s) 1.31 -2.48 0.07; Al(s) 1.33 1.96 0.11; Al(s) -1.47 -2.39 0.08; Ta(s) 2.64 -4.55 -1.30; Al(s) 4.05 -6.69 0.14; Al(s) 1.24 -6.68 -0.06; Al(s) 4.06 -2.45 0.08"}}, "run_times": ["a search for a fragment's poses with the learned potential PET-MAD (98 atoms): 1,256 s on 16 vCPUs (Intel Xeon).", "a search for a step's saddles with the learned potential PET-MAD (103 atoms): 3,088 s on 16 vCPUs (Intel Xeon).", "rev-vdW-DF2 search for a saddle and its ends in our DFT code, with the learned potential PET-MAD choosing the steps, 2 runs (103 atoms): 635 to 2,312 s each on 16 vCPUs (AMD EPYC, Intel Xeon).", "rev-vdW-DF2 relaxation of a slab in our DFT code (84 atoms): 35 s on 16 vCPUs (AMD EPYC).", "rev-vdW-DF2 single point on a slab in our DFT code, with a search for lower electronic states, 3 runs (84 to 103 atoms): 18 to 299 s each on 16 vCPUs (AMD EPYC).", "r²SCAN+rVV10 single point on a slab in our DFT code, with a search for lower electronic states, 2 runs (84 to 103 atoms): 126 to 235 s each on 16 vCPUs (AMD EPYC, Intel Xeon).", "optB88-vdW single point on a slab in our DFT code, with a search for lower electronic states, 2 runs (84 to 103 atoms): 29 to 66 s each on 16 vCPUs (AMD EPYC, Intel Xeon).", "RPBE single point on a slab in our DFT code, with a search for lower electronic states, 2 runs (84 to 103 atoms): 28 to 66 s each on 16 vCPUs (AMD EPYC, Intel Xeon).", "searches for saddles and their ends with a learned potential, and not DFT (103 atoms): 33 s on one shared H100.", "rev-vdW-DF2 force constants of an adsorbate by finite differences in our DFT code, 4 runs (103 atoms): 426 to 569 s each on 16 vCPUs (AMD EPYC, Intel Xeon)."]}